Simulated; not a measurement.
{"formula": "Sr2Ga", "space_group": "I4/mmm", "property": "relaxed structure and formation energy", "method": {"name": "r²SCAN+rVV10", "program": "dft", "known_error": "On layered crystals in our tests, it missed measured formation enthalpies by 0.08 eV per atom and volumes by 1.9% on average. Its competing phases and elements may have used any of our builds. Put on one zero, their energies agreed within 0.13 meV per atom in nine of ten, but about one magnetic run in fifty ended in another state."}, "notes": ["A learned potential took the relaxation's first steps, and DFT finished it. No distortion of lower symmetry was looked for, except any that an order of spins or orbitals brings, so the crystal may be unstable against one.", "The states at the Fermi level are averaged over about 0.1 eV."], "caution": "Some of these results are doubtful; see the notes after them.", "values": {"formation_energy_eV_per_atom": -0.31, "cohesive_energy_eV_per_atom": 2.62, "band_gap_eV": 0.0, "states_at_fermi_level_per_eV_per_atom": 0.43, "unenhanced_sommerfeld_coefficient_mJ_per_K2_per_mol_of_atoms": 1.02, "density_g_per_cm3": 3.68, "volume_Å3_per_atom": 36.88, "magnetic_order": "antiferromagnetic", "kind_of_order_is_decided_in_this_method": true, "net_moment_μB_per_formula_unit": 0.0, "dimensions_of_bonding": 2, "is_polar": false, "nearest_neighbours_Å": {"Sr–Ga": 3.33}, "neighbours": {"Sr": "4 Ga at 3.33 Å and 5 Sr (1 at 3.71 and 4 at 3.91 Å)", "Ga": "8 Sr at 3.33 Å [cube]"}, "shortest_distances_of_other_pairs_Å": {"Ga–Ga": 3.91}, "energy_above_hull_meV_per_atom": null}, "structure": {"cell": {"a": 3.912, "c": 14.459}, "sites": [["Sr", "4e", 0, 0, 0.3717], ["Ga", "2a", 0, 0, 0]], "relaxed_in": "r²SCAN+rVV10", "before_relaxation": {"source": "a calculated one from the Alexandria database", "space_group": "I4/mmm", "cell": {"a": 3.987, "c": 14.122}, "sites": [["Sr", "4e", 0, 0, 0.3699], ["Ga", "2a", 0, 0, 0]]}}, "notes_on_the_results": {"notes": ["The energy above the hull has no value, since the competing phases weren't searched for spins that no one atom holds, which could lower them too. Nor were the elements, so the formation energy may be too low. The crystal's state without spin lies at least 39 meV per atom above the hull, by our list of measured and predicted phases in the same method, and perhaps much more. Another structure of this formula, one from Alexandria in space group C2/m, lies 26 meV per atom below the crystal's state without spin.", "The strongest bonds, judged by their lengths, form layers, and the shortest contact between those is Sr–Sr at 4.48 Å.", "The formation energy is relative to fcc Sr (ferromagnetic in r²SCAN+rVV10, unlike the real metal; the moments lower that metal by about 8 meV per Sr atom) and α-Ga.", "The spin density's absolute value adds up to 0.78 μB per formula unit, and the moments within atomic spheres, without their signs, to 0.24. Before it's relaxed, this state lies 3.3 meV per atom below the one without spin, and 3.5 on a finer k-mesh. Another pattern of the spins is too close in energy to rank, so the pattern is in doubt, and with it the bands near the Fermi level. DFT often gives a metal weak moments that the real one lacks, so this one's may not be real.", "In its magnetic order, a distortion strains the crystal by up to 0.3%, which is averaged out in the structure that is given.", "The Sr–Sr contact of 4.48 Å isn't counted as a bond, but is at most 5% longer than the bonds in Sr metal, so the crystal's bonding may well be three-dimensional after all."]}, "run_times": {"relaxation_and_ground_state": ["The learned potential PET-MAD, first guess at the structure, which DFT may not use (3 atoms): 10 s on 4 vCPUs (AMD EPYC).", "r²SCAN+rVV10 single point, 3 runs (3 atoms): from 4 s (72 k-points, spin-polarised) to 10 s (400 k-points, spin-polarised, light settings) on 4 vCPUs (AMD EPYC), summing to 20 s.", "r²SCAN+rVV10 relaxation (3 atoms, 400 k-points, spin-polarised, 5 steps): 16 s on 4 vCPUs (AMD EPYC).", "r²SCAN+rVV10 relaxation (3 atoms, 1,944 k-points, 5 steps): 10 s on 16 vCPUs (AMD EPYC).", "r²SCAN+rVV10 single point, 16 runs: from 5 s (3 atoms, 200 k-points, spin-polarised, light settings) to 3.5 min (6 atoms, 2,304 k-points, spin-polarised) on 4 vCPUs (Intel Xeon), summing to 8.0 min.", "r²SCAN+rVV10 relaxation (6 atoms, 200 k-points, spin-polarised, 5 steps): 70 s on 4 vCPUs (Intel Xeon).", "r²SCAN+rVV10 relaxation (6 atoms, 972 k-points, spin-polarised, 5 steps): 6.8 min on 16 vCPUs (Intel Xeon).", "r²SCAN+rVV10 single point with band energies (6 atoms, 972 k-points, bands at 190 k-points, spin-polarised): 2.1 min on 4 vCPUs (Intel Xeon).", "Together these used 2.7 vCPU-hours."]}}